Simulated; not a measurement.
{"material": "amorphous Hf₅₁Al₂₉Ta₂₀ oxide", "nominal_atomic_percent": {"Al": 9.81, "Hf": 17.26, "O": 66.16, "Ta": 6.77}, "how_its_cells_were_made": "The learned potential PET-MAD-S 1.6 cooled 6 melts of about 98 atoms (starting temperature 4000 to 4500 K) at 88 to 98 K/ps, with its pressure corrected to DFT's, to 45% of their starting temperature, and then to 300 K in a few ps. VASP, in r²SCAN+rVV10 without spin, then relaxed each glass's atoms and volume at 0 K. Springs kept the hot anions from pairing. So fast a quench leaves more disorder than a real glass has, and the composition may really crystallise or unmix.", "cell": "Number 3 of 6. One cell's values scatter about the glass's.", "atoms_in_the_cell": {"Al": 9, "Hf": 17, "O": 65, "Ta": 7}, "structure": {"method": "A learned potential's quench, last relaxed in r²SCAN+rVV10 by our DFT code.", "cubic_cell_side_angstrom": 10.832, "positions_angstrom": {"Al": [[5.22, 9.19, 4.31], [3.29, 6.77, 3.63], [7.12, 7.77, 9.07], [2.83, 10.48, 5.04], [1.02, 3.37, 0.81], [1.57, 7.53, 8.39], [9.8, 1.62, 2.81], [3.2, 1.81, 2.61], [9.94, 9.19, 1.82]], "Hf": [[6.32, 5.23, 7.64], [9.48, 6.63, 7.54], [6.98, 1.38, 4.96], [3.33, 5.45, 6.64], [5.03, 3.83, 4.44], [6.3, 2.04, 10.02], [7.96, 4.68, 2.62], [5.14, 10.39, 7.62], [9.39, 1.3, 10.57], [3.4, 2.81, 8.99], [4.25, 7.59, 9.74], [4.21, 4.31, 1.36], [5.83, 7.06, 1.66], [0.39, 4.03, 8.31], [8.14, 7.36, 4.68], [1.87, 2.44, 5.76], [8.46, 10.31, 7.94]], "O": [[9.46, 3.3, 3.13], [2.43, 3.18, 1.8], [2.8, 6.72, 5.26], [1.22, 9.2, 8.06], [1.63, 7.41, 10.19], [2.32, 0.54, 6.55], [9.68, 4.52, 6.94], [10.23, 0.13, 9.18], [6.69, 8.55, 5.02], [4.57, 3.04, 10.6], [6.09, 0.66, 0.68], [4.38, 9.88, 5.78], [5.32, 2.19, 5.56], [7.09, 0.17, 6.57], [6.22, 7.62, 10.58], [7.06, 3.69, 8.93], [8.97, 10.57, 1.16], [0.44, 3.42, 4.9], [6.15, 4.87, 1.6], [8.83, 8.33, 8.54], [3.99, 5.23, 3.16], [2.6, 1.28, 4.18], [4.78, 7.71, 3.3], [4.73, 2.69, 2.74], [4.04, 9.32, 8.79], [0.67, 5.08, 1.14], [4.55, 4.34, 8.16], [10.55, 0.43, 3.87], [3.13, 6.76, 8.22], [9.11, 5.48, 4.25], [5.25, 5.32, 5.88], [10.15, 5.45, 9.38], [7.95, 2.71, 0.31], [7.35, 6.59, 2.94], [2.22, 3.8, 7.46], [0.68, 6.28, 7.53], [0.83, 9.5, 1.53], [7.78, 6.26, 6.42], [5.95, 10.76, 3.65], [2.08, 7.35, 2.4], [9.99, 7.58, 1.11], [4.12, 6.12, 0.48], [4.95, 1.39, 8.55], [8.09, 1.11, 3.11], [10.05, 10.57, 6.6], [5.66, 6.96, 8.27], [9.41, 8.84, 3.5], [7.06, 3.64, 4.17], [10.7, 2.01, 1.23], [3.03, 0.54, 1.43], [1.69, 3.55, 9.98], [9.72, 8.0, 5.91], [3.45, 9.71, 3.51], [6.85, 8.89, 1.91], [3.17, 3.83, 5.26], [0.46, 2.1, 7.38], [7.81, 0.85, 9.29], [2.25, 1.02, 9.2], [7.85, 6.03, 8.97], [3.91, 8.74, 0.69], [6.67, 9.41, 8.46], [1.41, 9.38, 5.01], [8.66, 2.23, 5.69], [9.9, 3.01, 9.56], [8.71, 5.19, 0.83]], "Ta": [[1.04, 0.26, 8.06], [7.02, 10.68, 2.03], [9.48, 3.8, 5.13], [0.87, 6.89, 0.99], [10.47, 9.69, 4.98], [2.72, 9.6, 1.78], [8.59, 4.46, 10.01]]}}, "density": {"method": "The volume that VASP's r²SCAN+rVV10 gave after the learned potential's quench.", "known_error": "It was 4% from the measured density (root mean square) in 45 oxide glasses and dense films.", "g_per_cm3": 7.3}, "thermal_conductivity": {"method": "Calculated by the harmonic theory of Allen and Feldman, in r²SCAN+rVV10 without spin, by our plane-wave PAW DFT code. That relaxed the cell's atoms again at its volume, to 0.003 eV/Å, and found its force constants by perturbation theory, at 500 eV and Γ. They were interpolated to 4×4×4 wavevectors, with the long-ranged forces of the Born charges. A mode's diffusivity sums its couplings to the others by the heat flux, and we gave that sum's delta function a Gaussian's standard deviation of 1.2 meV, which is four spacings of the lower half of the modes. The modes have Bose–Einstein statistics, and the structure is frozen at every temperature. Anharmonicity, the long free paths of sound waves, any electrons' heat and a film's interfaces are left out.", "known_error": "It usually reads low, and it failed its check on films. For about 55 bulk oxide glasses at room temperature, it gave a median 0.8 of the measured value, and 0.65 to 1.1 for eight in ten. About a quarter of those were measured as diffusivities, which we multiplied by our own heat capacities. For 19 oxide and nitride films the median was 0.8 too, but that range was 0.5 to 1.6, and it predicted the changes between one laboratory's films no better than assuming none. In–Zn and In–Ga–Zn oxides read 0.45 to 0.75, and no oxide of Hf or Zr could be checked. Other temperatures are nearly unchecked, and the cold values can be much lower still, as Si₃N₄'s was at 100 K.", "at_300_k_w_per_m_k": 0.739, "along_x_y_and_z_at_300_k_w_per_m_k": [0.726, 0.772, 0.719], "by_temperature_w_per_m_k": {"100 K": 0.365, "150 K": 0.499, "200 K": 0.602, "250 K": 0.68, "300 K": 0.739, "400 K": 0.817, "500 K": 0.862, "600 K": 0.89}}, "dielectric_response": {"method": "Perturbation theory in r²SCAN+rVV10 by our DFT code, on a shifted 2×2×2 mesh, with the ions' part from the harmonic modes at Γ. One soft mode can dominate that part in a cell.", "known_error": "These weren't themselves checked against measurements. In 356 oxide cells both constants were a median 2% above those of a method in VASP, whose static constant erred by about 25% against measured oxides. That one was 1.6 to 1.8 times too high for five of nine films with much La or Zr, and only 0.4 to 0.6 of the four highest measured constants, those of Nb₂O₅, SrTa₂O₆, LaLuO₃ and a bismuth borate.", "electronic_dielectric_constant": 3.74, "static_dielectric_constant": 12.6, "mean_born_charges_e": {"Al": 3.15, "Hf": 4.89, "O": -2.25, "Ta": 5.0}}, "run_times": ["r²SCAN+rVV10 relaxation, perturbation theory with a field and Allen–Feldman sums in our DFT code (98 atoms): 710 s on 16 vCPUs (AMD EPYC)."]}